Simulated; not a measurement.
{"formula": "CuScO2", "space_group": "R-3m", "property": "Seebeck coefficient against doping and temperature", "of": {"carriers": "electrons"}, "method": {"name": "Boltzmann equation at a constant relaxation time, on r²SCAN's bands with spin–orbit coupling", "program": "The DFT code and BoltzTraP2 26.3.1", "known_error": "In our only tests with gaps over 1 eV in r²SCAN, on three oxides and TiCoSb, whose gaps reach 2.2 eV, it fell short of all 14 measured coefficients, typically by a third."}, "notes": ["BoltzTraP2 interpolated the bands from 450 k-points that symmetry leaves distinct, and misses further points near the edges by about 1 meV.", "Each mass is that of one parabolic band with as many electrons and the same conductivity or Seebeck coefficient.", "The values without an axis are for grains of all orientations side by side.", "While one sign of carrier conducts, the coefficient depends on how the relaxation time changes with energy, and not on its length. The second set of values has scattering in proportion to the density of states, which in doped crystals missed measurements by more, nearly always falling short, and sometimes had the wrong sign.", "Doping only moves the Fermi level in the static crystal's bands, which is crude at 10²¹ per cm³. Phonon drag and polarons are left out, and whether the crystal can be so doped or so heated isn't calculated.", "The remaining notes are on the crystal's structure and ground state.", "r²SCAN binds monovalent Cu in oxides too weakly against divalent Cu and the metal, by about 0.1 eV for each Cu atom in our test against measurement. So it makes Cu₂O unstable against CuO and Cu, though the real one is stable.", "r²SCAN puts Cu's and Ag's filled d levels too high, so such a compound's gap is typically 0.8 to 1.5 eV too narrow, and can close."], "caution": "Some of these results are doubtful; see the notes after them.", "structure": {"cell": {"a": 3.216, "c": 17.031}, "sites": [["Cu", "3a", 0, 0, 0], ["Sc", "3b", 0, 0, 0.5], ["O", "6c", 0, 0, 0.107]], "relaxed_in": "r²SCAN", "starting_structure": "a measured one from the Crystallography Open Database"}, "values": {"net_doping_per_cm3": [1e+18, 1e+19, 1e+20, 1e+21], "seebeck_coefficient_microvolt_per_K": {"300 K": [-580, -383, -197, -71], "600 K": [-685, -487, -293, -130], "900 K": [-748, -550, -354, -175]}, "seebeck_coefficient_with_scattering_by_density_of_states_microvolt_per_K": {"300 K": [-520, -324, -143, -31], "600 K": [-615, -417, -225, -72], "900 K": [-674, -476, -281, -109]}, "seebeck_coefficient_by_axis_microvolt_per_K": {"a": {"300 K": [-579, -382, -195, -69], "600 K": [-682, -484, -290, -126], "900 K": [-743, -545, -349, -170]}, "c": {"300 K": [-584, -387, -200, -75], "600 K": [-692, -494, -300, -137], "900 K": [-758, -560, -364, -186]}}, "conductivity_over_relaxation_time_1e18_per_ohm_m_s": {"300 K": [0.038, 0.38, 3.7, 32], "600 K": [0.034, 0.34, 3.4, 31], "900 K": [0.032, 0.31, 3.1, 29]}, "conductivity_over_relaxation_time_by_axis_1e18_per_ohm_m_s": {"a": {"300 K": [0.04, 0.4, 3.9, 33], "600 K": [0.036, 0.36, 3.5, 31], "900 K": [0.032, 0.32, 3.2, 29]}, "c": {"300 K": [0.034, 0.34, 3.3, 31], "600 K": [0.032, 0.32, 3.2, 30], "900 K": [0.03, 0.3, 3.0, 29]}}, "fermi_level_above_the_conduction_band_bottom_eV": {"300 K": [-0.11, -0.05, 0.02, 0.16], "600 K": [-0.28, -0.16, -0.03, 0.14], "900 K": [-0.47, -0.29, -0.11, 0.11]}, "conductivity_mass_in_electron_masses": {"300 K": [0.75, 0.75, 0.76, 0.87], "600 K": [0.82, 0.82, 0.83, 0.91], "900 K": [0.89, 0.89, 0.9, 0.97]}, "seebeck_mass_in_electron_masses": {"300 K": [2.0, 2.0, 2.0, 2.4], "600 K": [2.2, 2.2, 2.2, 2.5], "900 K": [2.4, 2.4, 2.4, 2.6]}, "highest_power_factor_over_relaxation_time_1e10_W_per_m_K2_s": {"300 K": 17, "600 K": 52, "900 K": 89}, "doping_at_that_power_factor_per_cm3": {"300 K": 4e+20, "600 K": 1e+21, "900 K": 1e+21}, "seebeck_coefficient_at_that_power_factor_microvolt_per_K": {"300 K": -105, "600 K": -130, "900 K": -175}, "gap_of_these_bands_eV": 2.45}, "ground_state": {"method": "r²SCAN", "program": "dft", "energy_above_hull_meV_per_atom": 12, "magnetic_order": "none"}, "notes_on_the_results": {"notes": ["The bands have a gap of 2.45 eV, against a gap of 2.47 eV without spin–orbit coupling.", "Within 0.3 eV of their bottom, the conduction bands have minima at the zone-boundary point k = (0.5, 0, 0.5) (3 valleys). Here k is in the reciprocal axes of the conventional cell. Valleys with a barrier of under 15 meV between them count as one.", "The highest power factor is sought among the dopings of 10¹⁷ to 10²¹ per cm³ that give the coefficient the carriers' own sign, and leave the Fermi level within 0.5 eV of the gap. At 600 and 900 K it is still rising at one of those limits."]}, "run_times": {"this_property": ["r²SCAN+SOC single point with band energies, 2 runs (4 atoms, 196 k-points): 12 s (bands at 98 k-points) and 15 s (bands at 112 k-points) on 4 vCPUs (AMD EPYC).", "r²SCAN+SOC single point with band energies (4 atoms, 196 k-points, bands at 276 k-points): 9 s on 16 vCPUs (AMD EPYC).", "BoltzTraP2, band interpolation and Boltzmann transport (4 atoms, 6 bands, 450 irreducible k-points): 10 s on 4 vCPUs (AMD EPYC).", "BoltzTraP2, band interpolation and search for valleys (4 atoms, 6 bands, 450 irreducible k-points): 5 s on 4 vCPUs (AMD EPYC).", "Together these used 5.2 vCPU-minutes."]}}